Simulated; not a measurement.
{"step": "MoH(Cp)* → MoH* + (Cp)*", "abbreviations": {"Cp": "cyclopentadienyl, C5H5"}, "face": "Mo₅Si₃(110)", "about": "Part of a network of reactions for the thermal atomic layer deposition of Mo5Si3 on itself. The slab was cut from the crystal at rev-vdW-DF2's lattice (a = 9.661, c = 4.905 Å), and is 6.8 Å thick, with its lowest 39% of atoms held and Si outermost. In rev-vdW-DF2 it had the lowest surface energy of 18 endings of 3 low-index faces that aren't polar, each in its smallest cell, at chemical potentials midway between those of the film's equilibria with its two neighbouring solids. In rev-vdW-DF2's tests of this slab with Cl, CO and an adatom, a finer k-mesh than the energies' moved an energy of adsorption by up to 0.01 eV (0.7%), a wider cell (where the site was the same) by 0.010 eV (0.5%), and more held layers by 0.11 eV (5.8%), where the percentages are of those energies' mean size.", "method": "Plane-wave PAW DFT in our DFT code. rev-vdW-DF2 made the structures and vibrations, from starts that learned potentials proposed, and r²SCAN+rVV10, optB88-vdW and RPBE are single points on those structures. optB88-vdW is close kin to rev-vdW-DF2, so their agreement shows little, and RPBE has no dispersion, so it binds large fragments too weakly. A star marks what is adsorbed. Each fragment is alone in its cell on a clean face, where a film that grows is crowded and rough. Energies are electronic, with no zero-point energy unless they say so. The slab is Mo30Si24, with its lowest 21 atoms held, in a cell of 1.01 nm² by 22.5 Å, with a dipole correction. Its k-mesh is 2×2 shifted for structures and 3×3 for energies, which are extrapolated from a Gaussian smearing of 0.2 eV. Each energy had a search for lower electronic states. rev-vdW-DF2's also tested for a magnet, and the other methods have spin only where it found one. Wavenumbers are with the slab held still, so by the reduced mass the stretch of a bond to one of its atoms is too low, by up to about half where that atom is much the lighter. Reactants and products are each at their lowest found, and apart, from runs that aren't among those timed here. Atoms count as bonded within 1.22 times the sum of their covalent radii plus 0.1 Å, and hollows of different stacking aren't told apart.", "search": "The learned potential PET-MAD began 64 scans, and refined the lowest, which it also tried at 24 other places. Another learned potential climbed from 32 copies of the lowest tops. DFT tried 2 of the lowest paths, and a lower one may exist. Moves between sites and conformers are taken to be faster than the step. One calculator jumped between all these structures, which is the likely cause of any warning on its trajectory's energy.", "known_errors": ["Against 15 barriers of small molecules on Ru, Rh, Ir and NiAl, derived from measurements (three are those of functionals that match molecular beams, one of them RPBE), the mean absolute error was 0.41 eV (46% of the mean size) in rev-vdW-DF2, 0.50 (55%) in r²SCAN+rVV10, 0.35 (39%) in optB88-vdW and 0.16 (18%) in RPBE. On average rev-vdW-DF2 put the 7 from the gas 0.56 eV (77%) too low, the 5 splittings on the surface 0.29 eV (31%) too low and the 3 recombinations 0.28 eV (22%) too high. In rev-vdW-DF2, 29 differences between them of over 0.2 eV (0.87 on average) were 58% off, and 86% had the right sign. So rev-vdW-DF2 missed our pass mark (0.2 eV and 25%, with differences under 50% off and 85% right in sign). RPBE met it. Trends between faces are barely tested. No measured case had a halogen, a precursor or a large ligand, or was on Mo or a silicide.", "In all 26 whole reactions that were checked against tabulated enthalpies (of metal halides, carbonyls and RuO₄), all four methods put the way from the gaseous precursor to the film too far uphill, by a mean 1.6 to 1.9 eV a molecule (47% to 57% of the mean size). Their spread doesn't show this error, and how it's shared among the steps is unknown.", "A random 162 steps were searched again on PET-MAD alone, about three times as hard and from another seed. In rev-vdW-DF2 its top was over 0.1 eV lower (about 14% of a typical barrier) in 24, and that much higher in 11. Only 10 of the lower ones were converged saddles that lead to the products, and those were at most 0.5 eV lower.", "As a test of the program alone, VASP made r²SCAN+rVV10 single points on the same structures for 1099 steps of smaller fragments without spin. Its barriers differed from our DFT code's by a mean 0.004 eV (0.6% of their mean size), and by at most 0.03."], "outcome": "The top is a saddle that was converged on DFT's forces, with a negative curvature along its mode. DFT relaxations from its two sides gave the structures before and after it. Those could stop at 0.05 eV/Å, so either may be a shelf and no true minimum.", "top_above_the_reactants_eV": {"rev-vdW-DF2": 2.75, "r²SCAN+rVV10": 2.9, "optB88-vdW": 2.68, "RPBE": 2.86, "range": "0.22 eV, 8% of their mean size (0.22 eV without RPBE)"}, "reaction_energy_eV": {"rev-vdW-DF2": 2.45, "r²SCAN+rVV10": 2.55, "optB88-vdW": 2.42, "RPBE": 2.55, "range": "0.13 eV, 5% of their mean size (0.13 eV without RPBE)", "signs": "agree"}, "rates": {"about": "By transition-state theory, at kT/h over the highest in free energy of the top and the two sides, with no tunnelling, diffusion or count of equivalent paths. Where two fragments meet, a constant is per site, and is to be multiplied by both coverages. The adsorbate's atoms vibrate harmonically on a rigid slab, with imaginary modes and those under 50 cm⁻¹ raised to that, which understates the entropy of what is loosely bound.", "°C": [200, 300, 400], "forward": {"rev-vdW-DF2_zero_point_change_to_the_top_eV": -0.08, "rev-vdW-DF2_prefactor_over_the_top_at_300_°C_per_s": "6.8e+12", "log10_rate_constant_per_s": {"rev-vdW-DF2": [-15.7, -10.6, -7.1], "r²SCAN+rVV10": [-17.2, -11.9, -8.2], "optB88-vdW": [-14.9, -10.0, -6.6], "RPBE": [-16.8, -11.5, -7.9], "range": [2.3, 1.9, 1.6], "range_without_RPBE": [2.3, 1.9, 1.6]}}, "backward": {"rev-vdW-DF2_zero_point_change_to_the_top_eV": -0.01, "rev-vdW-DF2_prefactor_over_the_top_at_300_°C_per_s": "2.1e+13", "log10_rate_constant_per_s": {"rev-vdW-DF2": [10.2, 10.8, 11.2], "r²SCAN+rVV10": [9.7, 10.4, 10.8], "optB88-vdW": [10.6, 11.1, 11.5], "RPBE": [10.1, 10.7, 11.2], "range": [0.9, 0.7, 0.7], "range_without_RPBE": [0.9, 0.7, 0.7]}}}, "in_rev-vdW-DF2": {"apart": {"MoH(Cp)*": "Mo to 3 Mo and 3 Si; H to 1 Mo", "MoH*": "Mo to 3 Mo and 3 Si; H to 1 Mo", "(Cp)*": "C to 1 Si (×2); C to 1 Mo"}, "along_the_path": {"before": {"eV_against_the_top_on_the_structures_mesh": -0.35, "parting_Mo1–C10_Å": 2.46, "bonded": "Mo to 3 Mo and 3 Si; C to 1 Si; H to 1 Mo"}, "top": {"eV_against_the_top_on_the_structures_mesh": 0.0, "parting_Mo1–C10_Å": 3.66, "bonded": "Mo to 3 Mo and 3 Si; C to 1 Mo; H to 1 Mo"}, "after": {"eV_against_the_top_on_the_structures_mesh": -0.14, "parting_Mo1–C10_Å": 4.34, "bonded": "Mo to 3 Mo and 3 Si; C to 2 Mo; H to 1 Mo (×2)"}}, "at_the_top": {"bonds_to_the_slab_Å": {"Mo1–Si(s)": [2.37, 2.4, 2.49], "Mo1–Mo(s)": [2.6, 2.91, 3.23], "C6–Mo(s)": [2.43], "H12–Mo(s)": [1.85]}, "own_bonds_Å": {"C2–C4": 1.4, "C4–C6": 1.45, "C6–C8": 1.46, "C2–C10": 1.42, "C8–C10": 1.4, "Mo1–H12": 1.96}, "bader_charge_e": -0.55, "bader_charges_e": {"Mo1": 0.19, "C2": -0.06, "C4": -0.08, "C6": -0.21, "C8": -0.12, "C10": -0.06}, "work_function_eV": {"clean": 4.92, "with_it": 4.28}, "d_band_centre_of_the_bonded_atoms_when_clean_eV": -0.34, "largest_move_of_a_slab_atom_Å": 0.24, "wavenumbers_cm-1": "30 72 96 123 142 168 195 205 226 405 555 562 739 751 762 812 820 851 880 962 985 1020 1051 1053 1095 1217 1288 1353 1354 1398 1427 2925 3097 3105 3113 3126", "structure_Å": "Mo1 0.00 0.00 0.70; C2 2.71 1.54 2.85; H3 2.71 0.61 3.41; C4 3.75 1.99 2.02; H5 4.73 1.52 1.91; C6 3.37 3.26 1.43; H7 4.11 4.08 1.39; C8 2.03 3.53 1.93; H9 1.49 4.47 1.79; C10 1.66 2.49 2.80; H11 0.71 2.42 3.32; H12 -1.82 0.68 0.94; Mo(s) 0.82 0.51 -2.05; Si(s) -0.79 -1.41 -1.04; Mo(s) -1.67 1.33 -0.78; Mo(s) 1.90 -1.99 -1.00; Si(s) 2.39 0.39 0.10; Si(s) 0.74 2.20 0.08; Mo(s) 2.98 2.75 -0.92"}}, "doubts": ["Some of these results are doubtful; see the notes after them."], "notes_on_the_results": {"doubts": ["On a rigid slab the saddle has no imaginary mode, so its lowest one is left out of the rates."]}, "run_times": ["a search for a fragment's poses with the learned potential PET-MAD (66 atoms): 769 s on 16 vCPUs (Intel Xeon).", "a search for a step's saddles with the learned potential PET-MAD (66 atoms): 5,034 s on 16 vCPUs (Intel Xeon).", "rev-vdW-DF2 search for a saddle and its ends in our DFT code, with the learned potential PET-MAD choosing the steps (66 atoms): 3,673 s on 16 vCPUs (AMD EPYC).", "rev-vdW-DF2 relaxation of a slab in our DFT code (54 atoms): 20 s on 16 vCPUs (AMD EPYC).", "rev-vdW-DF2 single point on a slab in our DFT code, with a search for lower electronic states, 3 runs (54 to 66 atoms): 14 to 143 s each on 16 vCPUs (AMD EPYC, Intel Xeon).", "r²SCAN+rVV10 single point on a slab in our DFT code, with a search for lower electronic states, 2 runs (54 to 66 atoms): 67 to 105 s each on 16 vCPUs (AMD EPYC, Intel Xeon).", "optB88-vdW single point on a slab in our DFT code, with a search for lower electronic states, 2 runs (54 to 66 atoms): 19 to 102 s each on 16 vCPUs (AMD EPYC, Intel Xeon).", "RPBE single point on a slab in our DFT code, with a search for lower electronic states, 2 runs (54 to 66 atoms): 16 to 43 s each on 16 vCPUs (AMD EPYC, Intel Xeon).", "searches for saddles and their ends with a learned potential, and not DFT (66 atoms): 13 s on one shared H100.", "rev-vdW-DF2 force constants of an adsorbate by finite differences in our DFT code, 2 runs (66 atoms): 278 to 414 s each on 16 vCPUs (AMD EPYC, Intel Xeon)."]}